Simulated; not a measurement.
{"formula": "Ag4Cu3F10", "space_group": "I4/mmm", "property": "surface energy and work function", "of": {"face": "(1 0 3)", "terminations": ["Ag, with F at 0.13 Å beneath it as cut", "F, with Ag at 0.25 Å, F at 0.51 Å and CuF at 0.76 Å beneath it as cut"]}, "method": {"name": "r²SCAN on a slab", "program": "dft", "known_error": "In our r²SCAN tests on four faces of Fe and Ni, work functions were 0.25 to 1.0 eV too low, and Fe's mean surface energy matched measurement; other magnets' are untested."}, "notes": ["The slab was started in the crystal's magnetic order, and no other was tried at the face.", "The surface stress is rough: in our test on one face of a metal, it went from 0.8 to 1.9 N/m with the mesh and the thickness.", "The moments are sizes, for each element's outermost atoms, however deep those lie. Each is within a sphere whose radius is about 0.4 of its atom's shortest bond, so a change in that bond at the face changes the value by that alone.", "The cut breaks 28.5 Ag–F (2.27 to 2.82 Å) and 6.7 Cu–F (1.98 to 2.02 Å) bonds per nm², for the two new faces together.", "The slab's two sides differ, so its energy and stress are their means, and any pair of numbers is in the order of the terminations.", "The slab is bare and stoichiometric. A learned potential (PET-OMat) chose its cut and starting positions, from which r²SCAN relaxed it, with its middle held. A reconstruction may have been missed, and no other thickness was tried.", "The remaining notes are on the crystal's structure and ground state.", "Without a U, r²SCAN can turn an insulating oxide or halide with moments into a metal.", "r²SCAN can give a metal moments that are too large, or that the real one lacks, and can choose the wrong order."], "caution": "Some of these results are doubtful; see the notes after them.", "structure": {"cell": {"a": 3.969, "c": 27.581}, "sites": [["Ag", "4e", 0, 0, 0.2962], ["Ag", "4e", 0, 0, 0.4297], ["Cu", "2a", 0, 0, 0], ["Cu", "4e", 0, 0, 0.1432], ["F", "4c", 0, 0.5, 0], ["F", "4e", 0, 0, 0.0731], ["F", "4e", 0, 0, 0.2137], ["F", "8g", 0, 0.5, 0.1414]], "relaxed_in": "r²SCAN", "starting_structure": "a calculated one from the Alexandria database", "slab": {"atoms": 51, "thickness_A": 10.9, "surface_cell": {"a": 3.97, "b": 15.15, "gamma": 97.5}}}, "values": {"mean_surface_energy_J_per_m2": 0.48, "work_function_eV": [5.45, 5.72], "mean_tensile_surface_stress_averaged_over_directions_N_per_m": 0.8, "outer_atoms_move_out_from_slab_middle_A": [{"Ag": -0.04}, {"F": -0.06}], "moment_within_spheres_of_topmost_atoms_μB": [{"Cu": 0.55}, {"Cu": 0.79}], "their_moment_within_spheres_in_the_crystal_μB": [{"Cu": 0.72}, {"Cu": 0.79}]}, "ground_state": {"method": "r²SCAN", "program": "dft", "energy_above_hull_meV_per_atom": 49, "magnetic_order": "ferromagnetic", "kind_of_order_is_decided_in_this_method": false}, "notes_on_the_results": {"notes": ["Relaxing moves F atoms by up to 1.4 Å, so the values are of a face that has rearranged, and may no longer end as it was cut.", "Relaxed in a learned potential, the crystal itself gains a little by distorting, which may have lowered this surface energy by up to 0.03 J/m².", "Another cut of this face gives 0.44 J/m², as the mean of its two sides.", "The remaining notes are on the crystal's structure and ground state.", "The magnetic order is undecided, since the lowest states are too close to rank with confidence.", "The Cu ions lie on a symmetry axis and, by a rough count from the net moment, may have their d level partly filled, and no run started from a Jahn–Teller distortion that alternates from ion to ion. So r²SCAN could have missed a gap that needs such a distortion, or an order of the orbitals or charges."]}, "run_times": {"this_property": ["The learned potential PET-OMat, first guess at the structure, which DFT may not use (17 atoms): 9 s on 4 vCPUs (Intel Xeon).", "The learned potential PET-OMat, screening and relaxations of candidate slabs, 6 runs: from 9 s (at most 96 atoms) to 6.9 min (at most 96 atoms, 10 faces) on 16 vCPUs, summing to 17 min.", "r²SCAN relaxation in a fixed cell, 6 runs (spin-polarised, cell with vacuum): from 15 s (17 atoms, 100 k-points, 4 steps) to 9.7 min (51 atoms, 30 k-points, 8 steps) on 16 vCPUs, summing to 29 min.", "r²SCAN single point, 9 runs (spin-polarised): from 15 s (17 atoms, 196 k-points, cell with vacuum) to 8.1 min (102 atoms, 28 k-points, cell with vacuum) on 16 vCPUs, summing to 24 min.", "Together these used 19 vCPU-hours.", "These runs were for 6 cuts of its faces together."]}}